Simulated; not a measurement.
{"formula": "Pb5O4(SO4)", "space_group": "P2_1/c", "property": "point defect", "of": {"defect": "Li on Pb's site", "site": ["Pb", "4e", 0.3772, 0.0618, 0.6156]}, "method": {"name": "HSE06 supercell at one k-point, with the atoms held where r²SCAN left them after a search in PBEsol, and corrected for its size", "program": "VASP 6.6.1, with our DFT code for the band gap and the permittivities, and pydefect 0.10.1 for the correction", "known_error": "Only two deep acceptors' levels were checked, which were 0.06 and 0.13 eV deeper than measured; it binds localised holes less deeply than our study in r²SCAN, by up to 2 eV in the widest gaps."}, "notes": ["Charges from +1 to −1 were calculated, in a supercell of 112 atoms whose images lie 13.6 Å apart. There, at one mean-value k-point, away from Γ, VASP relaxed eleven defect structures with PBEsol, and then, with r²SCAN, the best at each charge that the defect held. A relaxation stops, often at its first step in the second functional, once it is predicted to gain under 4 meV more in the first or 8 meV in the second, and that gain is counted. One that runs out of steps may have up to 50 meV left. The size correction (after Kumagai and Oba) uses a static permittivity of 14 to 22 by axis. Of three sites it is on the one that is lowest at a charge of −1, by 0.01 and 0.19 eV in PBEsol. Its other charges were started only there, and on another site its levels may differ. Of the five sites that Pb has, only three were calculated.", "This Li has no valence electron left to give once the defect's charge is −1, so at +1 the further holes are on the host's atoms. Only the nearest neighbours are listed, so longer bonds may be left out.", "In such a compound of Pb, HSE06's gap may be too wide as well as too narrow, and the levels' depths err with it.", "The remaining notes are on the crystal's structure and ground state.", "The gap in r²SCAN is typically 20 to 30% too narrow, by our tests.", "With spin–orbit coupling a gap in r²SCAN is usually too narrow, so it needn't be nearer the real one than the gap without."], "caution": "Some of these results are doubtful; see the notes after them.", "values": {"host_band_gap_eV": 3.45, "stable_charges": null, "transition_levels": [{"charges": "+1/0", "above_valence_band_eV": null, "below_conduction_band_eV": null}, {"charges": "0/-1", "above_valence_band_eV": null, "below_conduction_band_eV": null}]}, "structure": {"cell": {"a": 7.324, "b": 11.988, "c": 11.62, "beta": 91.23}, "sites": [["Pb", "4e", 0.1039, 0.2382, 0.3824], ["Pb", "4e", 0.1226, 0.5901, 0.8925], ["Pb", "4e", 0.1363, 0.5856, 0.3804], ["Pb", "4e", 0.3764, 0.7484, 0.6184], ["Pb", "4e", 0.3772, 0.0618, 0.6156], ["S", "4e", 0.3579, 0.0988, 0.1527], ["O", "4e", 0.1331, 0.7325, 0.4929], ["O", "4e", 0.1319, 0.0841, 0.4902], ["O", "4e", 0.1422, 0.668, 0.2107], ["O", "4e", 0.2025, 0.1757, 0.1259], ["O", "4e", 0.3244, -0.0104, 0.0993], ["O", "4e", 0.3741, 0.0863, 0.2808], ["O", "4e", 0.3904, 0.5946, 0.005], ["O", "4e", 0.4709, 0.6514, 0.3887]], "relaxed_in": "r²SCAN", "starting_structure": "a measured one from the Crystallography Open Database"}, "ground_state": {"method": "r²SCAN", "program": "our DFT code", "energy_above_hull_meV_per_atom": 0, "magnetic_order": "none"}, "notes_on_the_results": {"notes": ["VASP then ran HSE06 on three of the defect's structures and on the perfect cell, with the atoms held. Those are the states that were stable in r²SCAN or might become so, and the hybrid hasn't tested any other charge. The valence-band top is the perfect cell's highest level, moved by r²SCAN's step from its k-point to the true top, and the gap of 3.4 eV is HSE06's by our DFT code. These values leave out spin–orbit coupling, which narrows the ground state's gap by 0.13 eV.", "As the Fermi level rises through the gap, the defect's charge seems to go from +1 to 0, then −1. (+1/0) isn't settled: at a charge of 0, the study in r²SCAN, with self-interaction taken out, traps its hole, and the hybrid binds it less than that study does, and by under 0.6 eV if at all, on a structure from that study. The charge of +1 may not be stable at all, since the state at a charge of 0 may lie lower. (0/−1) isn't settled: at a charge of 0, the study in r²SCAN, with self-interaction taken out, traps its hole, and the hybrid binds it less than that study does, and by under 0.6 eV if at all, on a structure from that study. Whatever that state's energy, the charges +1 and −1 cross 0.33 eV above the valence-band top and 3.12 eV below the conduction-band bottom, so the acceptor level is at least that deep.", "Counting from the valence-band top, the study from r²SCAN's energies, in the same gap, has (0/−1) at 0.73 eV. That study's energy at a charge of 0 isn't plain r²SCAN's, whose self-interaction tends to spread a carrier. The trapped hole's energy is taken from its orbital, as calculated in the same structure without that carrier.", "At a charge of −1, it has 3 O at 1.89 to 1.93 Å, where Pb had 3 O at 2.26 to 2.30 Å, and lies 0.9 Å off the site. At a charge of +1, it has 4 O at 1.93 to 2.05 Å, where Pb had 3 O at 2.26 to 2.30 Å, and 2 O atoms have moved 1.1 to 1.3 Å towards the defect's site, and two O have formed a bond of 1.52 Å.", "With self-interaction taken out, the study in r²SCAN traps a hole 0.73 eV from the valence-band top, at a charge of 0. Methods can differ by half an eV or more on such a carrier, even on one structure.", "These further numbers aren't settled. A state at a charge of 0 isn't counted, since a carrier is bound less than in r²SCAN with its self-interaction taken out. If it is counted, then by HSE06's own states, at +1, 0 and −1, (+1/0) lies 0.23 eV above the valence-band top, and (0/−1) lies 0.42 eV above the valence-band top.", "No starting structure put a second hole into the first one's distortion, so a state with two may lie lower than any here, which would deepen its level or add one.", "The remaining notes are on the crystal's structure and ground state.", "The ground state's band edges weren't searched for again with spin–orbit coupling, so its gap with that may be too wide."]}, "run_times": {"this_property": ["Our DFT code, r²SCAN single point, 2 runs (56 atoms): 18 s (8 k-points) and 55 s (40 k-points) on 16 vCPUs (Intel Xeon).", "Our DFT code, HSE06 single point with band energies (56 atoms, 6 k-points, bands at 1 k-point): 5.1 min on 32 vCPUs (Intel Xeon).", "Our DFT code, r²SCAN single point with band energies (56 atoms, 24 k-points, bands at 4 k-points): 36 s on 16 vCPUs (Intel Xeon).", "Our DFT code, r²SCAN DFPT Γ-point phonons, permittivity and Born charges with their ground state (56 atoms, 16 k-points, further k-points of its own for the field's response): 11 min on 16 vCPUs (Intel Xeon).", "pydefect, finite-size charge corrections, 21 runs: 2 to 6 s each on 4 vCPUs, summing to 62 s.", "Its runs, timed or not, include those on the perfect crystal, and the semilocal search for the defect's structures."]}}